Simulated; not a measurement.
{"material": "amorphous Sn₅₈In₁₉Si₁₃Ga₁₀ oxide", "family": "amorphous oxide semiconductors", "design": {"base": "Sn", "second": "Si", "second_percent": 13, "third": "Ga", "third_percent": 10, "fourth": "In", "fourth_percent": 19}, "nominal_atomic_percent": {"Ga": 3.5, "In": 6.65, "O": 64.97, "Si": 4.55, "Sn": 20.32}, "method": "One cell of this glass, which learned potentials quenched from the melt and DFT then relaxed. One cell's values scatter about the glass's. Springs kept the hot anions from pairing. So fast a quench leaves more disorder than a real glass has, and the composition may really crystallise or unmix. VASP then calculated the cells in r²SCAN+rVV10 at one k-point, without spin. A cell counts as relaxed if no force is over 0.15 eV/Å. A learned potential proposes how the ions follow a strain or a field, and directions in which it slides are pinned. That can leave one cell's modulus a fifth too high. The moduli are Voigt's averages, an upper bound. Neighbours are counted within 1.32 times the cation's usual distance to its three nearest anions, and their means are over the cations. The mean bond length averages each kind of bond's median. The formation energy is from the elements' crystals and molecules, whose runs had their own cutoff and k-meshes, with no correction. The electrons' responses are plain r²SCAN's. ε∞ is from our DFT code, by perturbation theory on a 3×3×3 mesh, with the cells as VASP had relaxed them. The ions' part of κ is VASP's, with Born charges from a finite field at one k-point. The spectrum is VASP's, of independent electrons on a 3×3×3 mesh, with the empty bands raised by HSE06's shift. Tauc's line is fitted where α is 30,000 to 200,000 per cm, and no gap is given where it ends well below the cells' lowest transitions. The index is at 633 nm, from our DFT code's ε∞, with that spectrum's dispersion.", "check_against_measurements": {"summary": "Against measurements on dense films and bulk glasses of oxides and oxynitrides, this method's mean error, and its root-mean-square error in a change, were: density 1% low and 5% (45 cases); Young's modulus 18% low and 21% (29 cases); index 1% high and 3% (34 cases); dielectric constant κ 3% low and 37% (76 cases); Tauc gap 13% low and 23% (31 cases, and 1 with no value). Over amorphous materials of all sorts, they were 1% high and 2% for 50 bond lengths, and 1% high and 13% for 53 coordination numbers. No formation energy or thermal conductivity was compared. Those cases had ε∞ from VASP's finite field at one k-point, so the index and κ with our DFT code's ε∞ haven't been compared with measurements.", "properties": {"density": {"bar": "met", "least_change_taken_as_resolved": "12%"}, "Young's modulus": {"bar": "missed, with an error in a change of 21% (23% among films), against a bar of 11% and 64% for predicting no change", "least_change_taken_as_resolved": "26%"}, "refractive index": {"bar": "missed, with an error in a change of 4.1% among films, against a bar of 3.5% and 19% for predicting no change", "least_change_taken_as_resolved": "7%"}, "dielectric constant κ": {"bar": "missed, with an error in a change of 37% (45% among films), against a bar of 15% and 90% for predicting no change", "least_change_taken_as_resolved": "57%"}, "mean bond length": {"bar": "missed, with an error in a change of 2.7% among films, against a bar of 2% and 22% for predicting no change", "least_change_taken_as_resolved": "4%"}, "mean coordination number": {"bar": "missed, with an error in a change of 13% (15% among films), against a bar of 10% and 69% for predicting no change", "least_change_taken_as_resolved": "17%"}}}, "atoms_in_the_cell": {"Ga": 3, "In": 7, "O": 65, "Si": 5, "Sn": 20}, "density_g_per_cm3": 5.916, "youngs_modulus_gpa": 98.009, "mean_coordination": 5.486, "mean_bond_length_angstrom": 2.027, "formation_energy_ev_per_atom": -1.931, "static_dielectric_constant": 13.435, "refractive_index": 2.019, "bulk_modulus_gpa": 109.916, "shear_modulus_gpa": 36.263, "electronic_dielectric_constant": 3.913, "hse06_gap_between_levels_at_gamma_ev": 2.606, "failures": [], "structure_from_the_learned_potential": {"cubic_cell_side_angstrom": 10.883, "positions_angstrom": {"Ga": [[9.577, 5.561, 7.978], [9.533, 8.33, 7.842], [0.451, 7.472, 2.731]], "In": [[6.258, 9.632, 4.323], [10.463, 6.504, 10.784], [6.619, 4.714, 4.724], [10.293, 2.787, 10.428], [2.454, 2.136, 1.23], [9.759, 10.688, 5.118], [2.484, 10.41, 3.15]], "O": [[4.75, 7.776, 4.162], [10.501, 7.085, 8.768], [1.832, 8.418, 3.565], [9.856, 8.543, 3.24], [8.53, 0.839, 6.551], [7.521, 6.322, 9.293], [6.764, 5.038, 0.509], [1.087, 10.532, 4.884], [1.404, 4.558, 3.541], [6.679, 3.29, 3.026], [7.451, 0.165, 0.642], [6.86, 0.827, 3.91], [4.662, 10.358, 2.989], [8.223, 4.192, 7.664], [2.282, 6.683, 5.942], [9.365, 0.415, 3.167], [3.245, 2.621, 10.178], [9.824, 3.727, 3.166], [5.344, 3.087, 5.416], [0.978, 1.343, 10.039], [3.554, 0.862, 5.016], [8.229, 2.474, 9.751], [0.943, 8.007, 0.903], [3.91, 10.414, 8.738], [5.029, 5.388, 3.104], [10.433, 1.983, 8.182], [8.049, 9.223, 5.321], [3.207, 7.117, 1.878], [2.412, 3.495, 5.783], [7.592, 6.376, 4.068], [10.62, 4.524, 6.718], [4.249, 2.445, 2.39], [9.74, 4.741, 9.824], [6.489, 0.759, 9.0], [4.303, 1.859, 7.635], [5.192, 7.874, 7.651], [5.095, 5.469, 6.109], [2.028, 0.003, 1.219], [3.714, 4.547, 0.903], [0.582, 10.147, 8.728], [10.096, 10.402, 0.381], [5.329, 4.008, 8.874], [3.105, 9.063, 6.252], [8.844, 6.875, 6.81], [1.755, 5.935, 10.577], [10.745, 5.866, 1.933], [8.671, 2.325, 1.233], [10.542, 1.908, 5.308], [4.444, 0.232, 0.304], [8.799, 7.798, 0.677], [8.147, 3.22, 5.104], [10.45, 8.97, 6.311], [2.9, 4.828, 8.002], [2.656, 8.665, 10.335], [6.08, 2.444, 0.224], [5.678, 7.553, 1.664], [7.164, 9.307, 2.461], [5.654, 10.373, 6.265], [6.051, 8.826, 10.409], [0.71, 3.433, 1.145], [1.799, 1.583, 3.193], [1.803, 0.971, 7.193], [4.069, 6.753, 10.268], [8.293, 9.383, 8.53], [0.06, 6.77, 4.699]], "Si": [[2.577, 7.207, 0.342], [0.217, 4.326, 2.451], [0.734, 0.888, 8.462], [7.564, 1.726, 0.189], [4.627, 6.904, 2.704]], "Sn": [[1.153, 5.075, 5.436], [7.005, 7.087, 0.183], [5.425, 3.954, 1.622], [4.228, 7.24, 6.08], [4.735, 1.424, 9.615], [5.145, 1.748, 3.973], [4.227, 3.774, 6.948], [8.964, 7.438, 4.89], [5.742, 10.016, 1.214], [1.313, 8.518, 5.491], [1.032, 9.967, 10.712], [8.474, 2.267, 3.296], [7.221, 10.616, 7.516], [8.97, 9.729, 1.786], [3.745, 0.05, 6.849], [4.409, 8.542, 9.299], [1.614, 1.731, 5.144], [3.426, 4.735, 9.872], [9.307, 2.774, 6.659], [7.254, 4.334, 9.447]]}}, "structure_relaxed_by_dft": {"cubic_cell_side_angstrom": 10.864, "positions_angstrom": {"Ga": [[9.568, 5.554, 7.956], [9.534, 8.33, 7.846], [0.455, 7.452, 2.729]], "In": [[6.25, 9.612, 4.324], [10.441, 6.488, 10.761], [6.608, 4.701, 4.719], [10.264, 2.769, 10.414], [2.455, 2.126, 1.227], [9.734, 10.673, 5.108], [2.483, 10.387, 3.146]], "O": [[4.739, 7.763, 4.16], [10.512, 7.077, 8.754], [1.843, 8.392, 3.569], [9.843, 8.535, 3.241], [8.504, 0.841, 6.558], [7.501, 6.331, 9.263], [6.766, 5.031, 0.506], [1.082, 10.51, 4.868], [1.431, 4.556, 3.519], [6.689, 3.296, 3.008], [7.428, 0.168, 0.66], [6.856, 0.823, 3.901], [4.655, 10.336, 2.991], [8.185, 4.193, 7.625], [2.276, 6.664, 5.938], [9.35, 0.415, 3.154], [3.222, 2.619, 10.152], [9.834, 3.704, 3.157], [5.329, 3.076, 5.4], [0.98, 1.313, 10.02], [3.546, 0.853, 5.006], [8.211, 2.475, 9.707], [0.941, 7.994, 0.902], [3.904, 10.396, 8.734], [5.018, 5.374, 3.107], [10.418, 1.991, 8.173], [8.033, 9.209, 5.327], [3.194, 7.102, 1.876], [2.41, 3.486, 5.773], [7.562, 6.374, 4.066], [10.601, 4.51, 6.697], [4.251, 2.436, 2.38], [9.717, 4.726, 9.797], [6.485, 0.762, 9.013], [4.301, 1.858, 7.628], [5.19, 7.861, 7.638], [5.084, 5.461, 6.102], [2.017, 10.856, 1.224], [3.712, 4.541, 0.902], [0.56, 10.108, 8.698], [10.074, 10.391, 0.376], [5.317, 4.028, 8.85], [3.094, 9.046, 6.262], [8.823, 6.874, 6.803], [1.747, 5.92, 10.553], [10.722, 5.85, 1.924], [8.656, 2.319, 1.203], [10.519, 1.902, 5.305], [4.429, 0.235, 0.322], [8.783, 7.781, 0.679], [8.137, 3.214, 5.086], [10.433, 8.958, 6.301], [2.885, 4.824, 7.982], [2.653, 8.654, 10.319], [6.061, 2.447, 0.208], [5.657, 7.543, 1.656], [7.156, 9.276, 2.467], [5.642, 10.362, 6.266], [6.044, 8.821, 10.388], [0.72, 3.431, 1.118], [1.793, 1.596, 3.179], [1.799, 0.958, 7.177], [4.065, 6.738, 10.242], [8.284, 9.376, 8.548], [0.052, 6.742, 4.685]], "Si": [[2.563, 7.196, 0.343], [0.238, 4.316, 2.433], [0.726, 0.875, 8.44], [7.539, 1.714, 0.155], [4.614, 6.891, 2.704]], "Sn": [[1.15, 5.061, 5.414], [6.99, 7.074, 0.18], [5.422, 3.949, 1.617], [4.22, 7.228, 6.07], [4.716, 1.418, 9.607], [5.13, 1.728, 3.967], [4.223, 3.768, 6.938], [8.944, 7.428, 4.885], [5.729, 9.992, 1.223], [1.311, 8.503, 5.485], [1.026, 9.946, 10.687], [8.465, 2.267, 3.275], [7.204, 10.591, 7.524], [8.954, 9.717, 1.785], [3.733, 0.054, 6.844], [4.402, 8.526, 9.286], [1.608, 1.725, 5.127], [3.416, 4.729, 9.852], [9.281, 2.772, 6.651], [7.245, 4.339, 9.42]]}}, "run_times": ["r²SCAN response to a field in our DFT code, 4 runs (97 to 100 atoms): 27 to 32 s each on one H100."]}